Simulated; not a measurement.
{"formula": "Ba3GeO", "space_group": "Imma", "property": "spin–orbit splittings at the band edges", "method": {"name": "r²SCAN with spin–orbit coupling", "program": "dft", "known_error": "In our tests on 11 semiconductors with no atom heavier than tellurium, r²SCAN's split-off energies were typically 5% under the measured ones (in Carrier and Wei, arXiv:cond-mat/0403409), while its gaps are usually too narrow, and its spin splittings have had only one test against measurement (Sakano et al., arXiv:1205.3005)."}, "notes": ["The bands, and so the gap, were made self-consistent with spin–orbit coupling, with no atom moved.", "The crystal has an inversion, which with time reversal keeps every level twofold, so no band's spins are split."], "caution": "The crystal's structure or ground state is in some doubt; see the notes after the results.", "values": {"r²SCAN_gap_without_the_coupling_eV": 0.21, "r²SCAN_gap_with_the_coupling_eV": 0.2, "valence_top_at": "Γ", "conduction_bottom_at": "Γ", "valence_spin_splitting_meV": 0, "valence_spin_splitting_coefficient_α_eV_Å": 0, "conduction_spin_splitting_meV": 0, "conduction_spin_splitting_coefficient_α_eV_Å": 0}, "measured": ["Measured on Ba3GeO (orthorhombic inverse perovskite, Pnma): band gap 0.58 eV (ceramic, 300 K, diffuse reflectance).", "Measured on Ba3GeO (Pnma): optical gap 0.58 eV (at an unstated temperature, by diffuse reflectance, on a polycrystal)."], "structure": {"cell": {"a": 7.532, "b": 10.717, "c": 7.544}, "sites": [["Ba", "4e", 0, 0.25, 0.0784], ["Ba", "8g", 0.25, 0.5405, 0.25], ["Ge", "4e", 0, 0.25, 0.5109], ["O", "4a", 0, 0, 0]], "relaxed_in": "r²SCAN+rVV10", "starting_structure": "a calculated one from the Alexandria database"}, "ground_state": {"method": "r²SCAN+rVV10", "program": "dft", "energy_above_hull_meV_per_atom": 0, "magnetic_order": "none"}, "notes_on_the_results": {"notes": ["Without the coupling, neither edge is a threefold level that lies clear of the other bands, so no split-off energy is given.", "The remaining notes are on the crystal's structure and ground state.", "In r²SCAN+rVV10, a gap as narrow as this crystal's is often half the real one, or less."]}, "run_times": {"this_property": ["r²SCAN single point, 2 runs (10 atoms): 8 s (3×3×3 k-mesh) and 15 s (5×5×5 k-mesh) on 4 vCPUs (AMD EPYC).", "r²SCAN single point with band energies (10 atoms, 72 k-points, bands at 92 k-points): 11 s on 16 vCPUs (AMD EPYC).", "r²SCAN single point with band energies, 2 runs (10 atoms, 72 k-points, bands at 4 k-points): 9 to 12 s each on 4 vCPUs (AMD EPYC).", "r²SCAN+SOC single point with band energies (10 atoms, 48 k-points, with a search for the band edges over many further k-points): 9 s on 16 vCPUs (AMD EPYC).", "Together these used 8.3 vCPU-minutes."]}}